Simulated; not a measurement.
{"property": "hyperfine couplings of a paramagnetic defect, as ESR and ENDOR would see them", "host": "β-Ga₂O₃", "formula": "Ga2O3", "defect": "Be on a site of Ga next to an interstitial Li", "symbol": "Be_Ga–Li_i", "charge": 1, "spin_S": "1/2", "lies_on": "site 1 of Ga's 2 kinds (4 O at a mean 1.84 Å in the crystal)", "method": "Every coupling is calculated by DFT, and not measured, in the plane-wave PAW program VASP 6.6.1 (a patched build), with the tensors as in Szász, Hornos, Marsman and Gali (Phys. Rev. B 88, 075202). Each is under its method's name: the screened hybrid HSE06; DD-PBE0, an unscreened hybrid with a share of 1/ε∞ = 0.265 of exact exchange (with ε∞ from r²SCAN in our DFT code); the meta-GGA r²SCAN; or the GGA PBEsol. With less exact exchange a trapped carrier tends to spread further. The cell has 170 sites, on r²SCAN's lattice from our DFT code, with the Γ point alone, a cutoff of 435 eV and the PAW files Be_sv, Ga_d_GW, Li_sv_GW and O. The starting structure and the spin came from an earlier search over sites, shapes and spins, in r²SCAN and HSE06 in our DFT code. HSE06 relaxed it at that spin, aiming at forces under 0.05 eV/Å. Each method was then made self-consistent at that one structure and spin, from HSE06's orbitals. The contact term includes VASP's perturbative term for the core's polarisation at O, which VASP finds with a GGA's potential in every method. It leaves out the frozen core's polarisation at Ga. The calculation is scalar-relativistic, with no spin–orbit coupling, and so has no g shift and no orbital term. It has no vibrations either. Nuclear spins, moments and abundances are from EasySpin's table, after Stone (IAEA INDC(NDS)-0658 and 0650).", "lab_check": "For nuclei other than transition-metal guests' own, the method passed its check against 73 measured couplings of 45 centres: HSE06's median error in a coupling's size was 7%, with 65 within 30%. DD-PBE0's was 7%, r²SCAN's 10% and PBEsol's 19%. HSE06's median error in 16 measured quadrupole couplings' sizes was 8%, and 58 of 71 centres had the point group of their source's model. Signs weren't checked, and many of the measured values were read from abstracts or from others' tables. Another 8 measured centres have no finished calculation.", "known_error": "In tests in HSE06 on a few centres, the largest coupling of the atom with the most spin changed by up to 7% in a cell twice as large (5 centres, in SiC, AlN, Si₃N₄ and HfO₂), by up to 3% with a higher cutoff and finer grids (9 centres), and by under 1% when relaxed further (10). In the first two of those tests, weaker couplings changed by up to 11% and 6%. All of those were at the Γ point. For five more centres in smaller cells of InGaZnO₄, In₂O₃ and ZnO, three of them at a mean-value point, the higher cutoff and finer grids changed none by over 4%. In narrower gaps the spin reaches further, and the errors are larger: for Se⁺ in Si, in PBEsol, 512 sites on a mesh changed the nearest Si's coupling by about 20%, and a weaker one by over a factor of two. Each PAW file was tested on a few small radicals or free ions, against all-electron X2C in PySCF in the same functional, with the coupling's operator by our own code. Each isotope below has VASP's error in a for the worst test with s-like spin, and for the worst with pure p or d spin, whose a comes from polarisation alone, where there was such a test. Those errors are percentages of the all-electron HSE06 value, and a positive one lies on the side away from zero. With p or d spin, much of r²SCAN's and PBEsol's difference from HSE06 in a is this error in the core's treatment, so b and the atoms' spins compare the functionals more fairly. The field gradients weren't tested in that way. Quadrupole couplings of B, Zn, Ga, Ge and In may be somewhat off. Searching 61 defects again, with three times the random moves, found a lower state at 7 of their 183 stable charges (4%).", "definitions": "Couplings are for H = S·A·I, with the state's whole spin S, and include the sign of the isotope's magnetic moment. The isotropic part a is the contact term. The axial part b is half of the dipolar principal value of largest size, so an axial tensor has a + 2b along its axis and a − b across it. At g = 2, 28.0 MHz splits a line by 1 mT. Vzz is the electric field gradient's principal value of largest size, and η is |Vxx − Vyy|/|Vzz|. In the methods other than HSE06, b and Vzz are from the principal values whose axes lie nearest to HSE06's. An atom's spin is the net spin, in electrons, of all the space that is nearer to it than to any other atom, so a vacancy's is shared among its neighbours. The parts by angular momentum are those within its PAW sphere, which misses much of a diffuse orbital and can take in some of a neighbour's. Places are in Å from the defect's middle. They and the axes are in the Cartesian frame of the primitive cell below. A small v is a vacancy.", "notes": ["The quadrupole coupling of Be may be somewhat too large, through its PAW file.", "The quadrupole coupling of Li may be somewhat too large. ", "In r²SCAN the a of Be is a little rough. "], "structure_in_HSE06": {"in_words": "One Li lies between the sites, with 4 O at 1.78 to 1.97 Å, 1 Be at 2.34 Å and 1 Ga at 2.36 Å. One Be lies 0.85 Å from a 4-fold site of Ga, with 3 O at 1.56 to 1.58 Å and 1 Li at 2.34 Å. Those two atoms are 2.34 Å apart.", "atoms_as_element_x_y_z_spin": ["Li 1.17 0.00 0.07 0.00", "Be -1.17 0.00 -0.07 0.00", "O -1.43 1.38 -0.75 0.02", "O -1.44 -1.38 -0.75 0.02", "O -0.22 0.00 1.19 0.00", "O 2.48 1.41 0.04 0.00", "O 2.48 -1.41 0.03 0.00", "O 0.90 0.00 -1.88 0.85", "Ga 3.15 0.00 -1.21 0.00", "O -3.63 0.00 0.06 0.00"]}, "spin_on_all_atoms_by_element": {"HSE06": {"Be": 0.0, "Ga": -0.01, "Li": 0.0, "O": 1.02}, "DD-PBE0": {"Be": 0.0, "Ga": -0.01, "Li": 0.0, "O": 1.02}, "r²SCAN": {"Be": 0.0, "Ga": -0.02, "Li": 0.0, "O": 1.03}, "PBEsol": {"Be": 0.0, "Ga": -0.01, "Li": 0.0, "O": 1.02}}, "isotopes": {"⁷Li": {"I": "3/2", "γ/2π_MHz/T": 16.548, "Q_barn": -0.04, "natural_abundance_percent": 92.41, "tests_on_radicals": {"with s-like spin": {"all_electron_a_in_HSE06_MHz": 385, "VASP's_error_percent": {"HSE06": -5, "r²SCAN": -7, "PBEsol": -4}}}}, "⁹Be": {"I": "3/2", "γ/2π_MHz/T": -5.983, "Q_barn": 0.0529, "natural_abundance_percent": 100.0, "tests_on_radicals": {"with s-like spin": {"all_electron_a_in_HSE06_MHz": -180, "VASP's_error_percent": {"HSE06": 0, "r²SCAN": -8, "PBEsol": 1}}, "VASP's_error_in_b_in_HSE06_percent": -4}}, "¹⁷O": {"I": "5/2", "γ/2π_MHz/T": -5.774, "Q_barn": -0.0256, "natural_abundance_percent": 0.038, "tests_on_radicals": {"with s-like spin": {"all_electron_a_in_HSE06_MHz": -275, "VASP's_error_percent": {"HSE06": 3, "r²SCAN": 15, "PBEsol": 6}}, "with pure p spin": {"all_electron_a_in_HSE06_MHz": -58.8, "VASP's_error_percent": {"HSE06": 5, "r²SCAN": 69, "PBEsol": 19}}, "VASP's_error_in_b_in_HSE06_percent": 2}}, "⁶⁹Ga": {"I": "3/2", "γ/2π_MHz/T": 10.248, "Q_barn": 0.171, "natural_abundance_percent": 60.108, "tests_on_radicals": {"with s-like spin": {"all_electron_a_in_HSE06_MHz": 1783, "VASP's_error_percent": {"HSE06": -1, "r²SCAN": -3, "PBEsol": 0}}, "with pure p spin": {"all_electron_a_in_HSE06_MHz": -310, "VASP's_error_percent": {"HSE06": 22, "r²SCAN": 31, "PBEsol": 5}}, "VASP's_error_in_b_in_HSE06_percent": -2}}}, "about_the_shells": "No symmetry was imposed on the runs. The approximate point group has those of the crystal's operations that keep the nearby atoms within 0.07 Å (0.2 Å in a flexible network, if its bonds match), and the main spins and their couplings within 15%, in HSE06 or on a mesh if one was run. Spins and tensors are averaged over it, since the supercell and its k-point often have less symmetry than the defect. Where they split like nuclei by more than that, the group found is too low. A shell is the nuclei of one element that lie about as far from the defect's middle and whose principal values match within about 5% of the largest, by symmetry or by chance. Its values are their mean, and its place, neighbours and axis are those of one of them. Only the defect's own atoms, those with the most spin and the most strongly coupled are given, and none that lies nearly as close to the defect's image in the next cell. The values are for one frozen structure, whose spin can be gathered on fewer atoms than ESR finds. A real centre that hops or tunnels between like distortions shows their average, and one on another of the host's sites may differ.", "approximate_point_group": "Cs", "shells": [{"nucleus": "⁷Li", "count": 1, "role": "the defect's own", "place_Å": "1.17 0.00 0.07", "from_the_nearest_atom_with_the_most_spin_Å": 1.97, "neighbours": "4 O at 1.78 to 1.97 Å, 1 Be at 2.34 Å and 1 Ga at 2.36 Å", "spin_on_each_atom": {"HSE06": -0.003, "DD-PBE0": -0.003, "r²SCAN": -0.003, "PBEsol": -0.001}, "spin_in_its_sphere_in_HSE06": {"p": -0.001}, "isotropic_a_MHz": {"HSE06": -2.28, "DD-PBE0": -2.32, "PBEsol": -1.0}, "axial_b_MHz": {"HSE06": 2.86, "DD-PBE0": 2.88, "r²SCAN": 2.55, "PBEsol": 1.97}, "principal_values_in_HSE06_MHz": [-5.44, -4.84, 3.43], "axis_of_b_in_HSE06": "0.17 0.00 0.98", "quadrupole_coupling_eQVzz/h_MHz": {"HSE06": -0.17, "DD-PBE0": -0.17, "r²SCAN": -0.16, "PBEsol": -0.15}}, {"nucleus": "⁹Be", "count": 1, "role": "the defect's own", "place_Å": "-1.17 0.00 -0.07", "from_the_nearest_atom_with_the_most_spin_Å": 2.74, "neighbours": "3 O at 1.56 to 1.58 Å and 1 Li at 2.34 Å", "spin_on_each_atom": {"HSE06": -0.003, "DD-PBE0": -0.002, "r²SCAN": -0.004, "PBEsol": -0.003}, "spin_in_its_sphere_in_HSE06": {"p": -0.002}, "isotropic_a_MHz": {"HSE06": 0.4, "DD-PBE0": 0.39, "r²SCAN": 0.55, "PBEsol": 0.93}, "axial_b_MHz": {"HSE06": -0.43, "DD-PBE0": -0.44, "r²SCAN": -0.34, "PBEsol": -0.19}, "principal_values_in_HSE06_MHz": [0.91, 0.75, -0.46], "axis_of_b_in_HSE06": "-0.70 0.00 0.71", "quadrupole_coupling_eQVzz/h_MHz": {"HSE06": 2.06, "DD-PBE0": 2.06, "r²SCAN": 1.96, "PBEsol": 1.93}, "η_in_HSE06": 0.24}, {"nucleus": "¹⁷O", "count": 1, "role": "the one with the most spin in HSE06", "place_Å": "0.90 0.00 -1.88", "neighbours": "1 Li at 1.97 Å and 2 Ga at 2.07 to 2.08 Å", "spin_on_each_atom": {"HSE06": 0.85, "DD-PBE0": 0.859, "r²SCAN": 0.76, "PBEsol": 0.562}, "spin_in_its_sphere_in_HSE06": {"s": 0.012, "p": 0.681}, "isotropic_a_MHz": {"HSE06": -46.8, "DD-PBE0": -47.8, "r²SCAN": -92.6, "PBEsol": -22.1}, "core's_part_of_a_in_HSE06_MHz": 108, "axial_b_MHz": {"HSE06": -127, "DD-PBE0": -128, "r²SCAN": -115, "PBEsol": -83.0}, "principal_values_in_HSE06_MHz": [-300, 80.5, 79.2], "axis_of_b_in_HSE06": "0.97 0.00 -0.23", "quadrupole_coupling_eQVzz/h_MHz": {"HSE06": -15.0, "DD-PBE0": -15.1, "r²SCAN": -13.1, "PBEsol": -8.74}, "η_in_HSE06": 0.03}, {"nucleus": "⁶⁹Ga", "count": 1, "place_Å": "3.15 0.00 -1.21", "from_the_nearest_atom_with_the_most_spin_Å": 2.35, "neighbours": "5 O at 1.82 to 1.99 Å and 1 Li at 2.36 Å", "spin_on_each_atom": {"HSE06": -0.001, "DD-PBE0": -0.001, "r²SCAN": -0.002, "PBEsol": 0.0}, "spin_in_its_sphere_in_HSE06": {"s": -0.005, "p": -0.005, "d": 0.007}, "isotropic_a_MHz": {"HSE06": -89.6, "DD-PBE0": -90.0, "r²SCAN": -87.5, "PBEsol": -48.6}, "axial_b_MHz": {"HSE06": 2.3, "DD-PBE0": 2.36, "r²SCAN": 1.75, "PBEsol": 1.34}, "principal_values_in_HSE06_MHz": [-92.2, -91.6, -85.0], "axis_of_b_in_HSE06": "1.00 0.00 -0.06", "quadrupole_coupling_eQVzz/h_MHz": {"HSE06": 5.82, "DD-PBE0": 5.87, "r²SCAN": 5.46, "PBEsol": 5.55}, "η_in_HSE06": 0.28}, {"nucleus": "⁶⁹Ga", "count": 2, "place_Å": "1.05 1.55 -3.25", "from_the_nearest_atom_with_the_most_spin_Å": 2.08, "neighbours": "6 O at 1.91 to 2.08 Å", "spin_on_each_atom": {"HSE06": -0.006, "DD-PBE0": -0.006, "r²SCAN": -0.006, "PBEsol": -0.004}, "spin_in_its_sphere_in_HSE06": {"s": -0.003, "p": -0.005}, "isotropic_a_MHz": {"HSE06": -52.8, "DD-PBE0": -52.3, "r²SCAN": -55.7, "PBEsol": -55.8}, "axial_b_MHz": {"HSE06": 0.46, "DD-PBE0": 0.47, "r²SCAN": 0.5, "PBEsol": 0.23}, "principal_values_in_HSE06_MHz": [-53.7, -52.8, -51.9], "quadrupole_coupling_eQVzz/h_MHz": {"HSE06": -10.4, "DD-PBE0": -10.4, "r²SCAN": -10.1, "PBEsol": -10.6}, "η_in_HSE06": 0.63}, {"nucleus": "¹⁷O", "count": 2, "place_Å": "2.98 1.46 -2.52", "from_the_nearest_atom_with_the_most_spin_Å": 2.63, "neighbours": "4 Ga at 1.89 to 2.11 Å", "spin_on_each_atom": {"HSE06": 0.043, "DD-PBE0": 0.042, "r²SCAN": 0.049, "PBEsol": 0.048}, "spin_in_its_sphere_in_HSE06": {"s": 0.001, "p": 0.039}, "isotropic_a_MHz": {"HSE06": -7.26, "DD-PBE0": -7.6, "r²SCAN": -7.58, "PBEsol": -2.96}, "core's_part_of_a_in_HSE06_MHz": 6.49, "axial_b_MHz": {"HSE06": -8.11, "DD-PBE0": -7.93, "r²SCAN": -8.96, "PBEsol": -8.22}, "principal_values_in_HSE06_MHz": [-23.5, 0.96, 0.73], "axis_of_b_in_HSE06": "0.70 0.68 -0.20", "quadrupole_coupling_eQVzz/h_MHz": {"HSE06": -2.24, "DD-PBE0": -2.23, "r²SCAN": -2.2, "PBEsol": -2.2}, "η_in_HSE06": 0.63}, {"nucleus": "¹⁷O", "count": 2, "place_Å": "-1.43 1.38 -0.75", "from_the_nearest_atom_with_the_most_spin_Å": 2.93, "neighbours": "1 Be at 1.56 Å and 2 Ga at 1.83 to 1.94 Å", "spin_on_each_atom": {"HSE06": 0.023, "DD-PBE0": 0.022, "r²SCAN": 0.043, "PBEsol": 0.074}, "spin_in_its_sphere_in_HSE06": {"s": 0.001, "p": 0.021}, "isotropic_a_MHz": {"HSE06": -3.39, "DD-PBE0": -3.5, "r²SCAN": -5.73, "PBEsol": -3.28}, "core's_part_of_a_in_HSE06_MHz": 3.56, "axial_b_MHz": {"HSE06": -4.51, "DD-PBE0": -4.25, "r²SCAN": -7.67, "PBEsol": -11.9}, "principal_values_in_HSE06_MHz": [-12.4, 1.16, 1.07], "axis_of_b_in_HSE06": "0.72 -0.41 -0.56", "quadrupole_coupling_eQVzz/h_MHz": {"HSE06": 5.17, "DD-PBE0": 5.18, "r²SCAN": 4.75, "PBEsol": 4.19}, "η_in_HSE06": 0.57}, {"nucleus": "⁶⁹Ga", "count": 2, "place_Å": "4.34 -1.52 -3.84", "from_the_nearest_atom_with_the_most_spin_Å": 4.25, "neighbours": "4 O at 1.82 to 1.89 Å", "spin_on_each_atom": {"HSE06": 0.001, "DD-PBE0": 0.001, "r²SCAN": 0.001, "PBEsol": 0.001}, "spin_in_its_sphere_in_HSE06": {"p": 0.001, "d": 0.001}, "isotropic_a_MHz": {"HSE06": -6.14, "DD-PBE0": -5.54, "r²SCAN": -11.1, "PBEsol": -11.0}, "axial_b_MHz": {"HSE06": 1.04, "DD-PBE0": 1.01, "r²SCAN": 1.16, "PBEsol": 1.13}, "principal_values_in_HSE06_MHz": [-7.42, -6.95, -4.07], "axis_of_b_in_HSE06": "0.73 0.00 -0.69", "quadrupole_coupling_eQVzz/h_MHz": {"HSE06": 20.7, "DD-PBE0": 20.8, "r²SCAN": 19.9, "PBEsol": 19.2}, "η_in_HSE06": 0.39}], "agreement_between_methods": {"about": "Each is against HSE06. The overlap is 1 − Σ|s − s′|/Σ(|s| + |s′|) over all atoms, and is 1 where their spins are the same. The counts and the mean are over the shells above that have a principal value of 5 MHz or more in HSE06, and the mean is of the changes' sizes, in the principal value whose axis lies nearest to that of HSE06's largest. DD-PBE0 has nearly HSE06's share of exact exchange in this host, so their agreement is little test.", "DD-PBE0": {"overlap_of_the_atoms'_spins": 0.99, "shells_with_the_same_sign_of_a": "7 of 7", "same_strongest_shell": true, "mean_change_in_the_largest_principal_value_percent": 2}, "r²SCAN": {"overlap_of_the_atoms'_spins": 0.91, "shells_with_the_same_sign_of_a": "6 of 6", "same_strongest_shell": true, "mean_change_in_the_largest_principal_value_percent": 27}, "PBEsol": {"overlap_of_the_atoms'_spins": 0.72, "shells_with_the_same_sign_of_a": "7 of 7", "same_strongest_shell": true, "mean_change_in_the_largest_principal_value_percent": 48}}, "host_crystal": {"space_group": "C2/m", "primitive_cell_Å": ["0.0000 3.0398 0.0000", "-1.3888 0.0000 5.6410", "6.1283 -1.5199 0.0022"], "supercell_matrix": [[-2, -2, -1], [-4, 1, 0], [1, -1, -2]], "nearest_image_Å": 12.6}, "run_times": ["a rough start in PBEsol or PBEsol+U, an HSE06 relaxation, and the couplings in HSE06 and then in the three other methods, in VASP (171 atoms): 14,163 s on 32 vCPUs (AMD EPYC)."]}